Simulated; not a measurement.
{"formula": "ZnGa2Te2Se2", "space_group": "P1", "property": "relaxed structure and formation energy", "method": {"name": "r²SCAN+rVV10", "program": "dft", "known_error": "On compounds with a large volume per atom in our tests, it missed measured formation enthalpies by 0.06 eV per atom and volumes by 1.7% on average. Its competing phases and elements may have used any of our builds. Put on one zero, their energies agreed within 0.13 meV per atom in nine of ten, but about one magnetic run in fifty ended in another state."}, "notes": ["A learned potential took the relaxation's first steps, and DFT finished it. No distortion of lower symmetry was looked for, except any that an order of spins or orbitals brings, so the crystal may be unstable against one.", "The values with spin–orbit coupling rest on a further run, with no atom moved. All the others leave it out.", "The hull is built from a list of measured and predicted phases of these elements, in the same method. Most of those were relaxed by a learned potential and then loosely by DFT, which in a few left the potential's cell as it was.", "A label such as Ga1 counts that element's sites, in the structure's order.", "Our list of phases has no other structure of this formula, so none was compared.", "The gap in r²SCAN+rVV10 is typically 20 to 30% too narrow, by our tests.", "With spin–orbit coupling a gap in r²SCAN+rVV10 is usually too narrow, so it needn't be nearer the real one than the gap without."], "values": {"formation_energy_eV_per_atom": -0.588, "energy_above_hull_meV_per_atom": 15, "cohesive_energy_eV_per_atom": 3.18, "band_gap_eV": 1.68, "gap_is_direct": true, "least_direct_gap_eV": 1.68, "density_g_per_cm3": 5.45, "volume_Å3_per_atom": 26.88, "magnetic_order": "none", "formation_energy_with_spin_orbit_eV_per_atom": -0.584, "band_gap_with_spin_orbit_eV": 1.53, "least_direct_gap_with_spin_orbit_eV": 1.53, "dimensions_of_bonding": 3, "is_polar": true, "nearest_neighbours_Å": {"Ga–Se": 2.43, "Zn–Se": 2.46, "Ga–Te": 2.61}, "neighbours": {"Zn": "2 Se at 2.46 and 2.47 Å and 2 Te at 2.63 and 2.64 Å [ZnSe₂Te₂ tetrahedron, angles 106 to 114°]", "Ga1 and Ga2": "2 Se at 2.43 to 2.44 Å and 2 Te at 2.61 to 2.62 Å [GaSe₂Te₂ tetrahedron, angles 102 to 116°]", "Te1 and Te2": "2 Ga at 2.61 to 2.62 Å and 1 Zn at 2.63 to 2.64 Å", "Se1 and Se2": "2 Ga at 2.43 to 2.44 Å and 1 Zn at 2.46 to 2.47 Å"}, "shortest_distances_of_other_pairs_Å": {"Zn–Ga": 3.91, "Ga–Ga": 3.93}, "lowest_mixture_of_other_formulas": [{"formula": "ZnGa2Se4", "space_group": "I-4", "share_of_atoms": 0.5, "formation_energy_eV_per_atom": -0.76, "structure_is_from": "the Materials Project"}, {"formula": "ZnGa2Te4", "space_group": "I-4", "share_of_atoms": 0.5, "formation_energy_eV_per_atom": -0.447, "structure_is_from": "the Materials Project"}], "energy_above_that_mixture_meV_per_atom": 15}, "structure": {"cell": {"a": 5.717, "b": 5.787, "c": 6.928, "alpha": 113.6, "beta": 113.98, "gamma": 90.07}, "sites": [["Zn", "1a", 0, 0, 0], ["Ga", "1a", 0.2722, 0.7675, 0.4973], ["Ga", "1a", 0.4993, 0.535, 0.9952], ["Te", "1a", 0.0995, 0.1506, 0.7246], ["Te", "1a", 0.868, 0.3905, 0.2714], ["Se", "1a", 0.3942, 0.9025, 0.2544], ["Se", "1a", 0.6319, 0.6291, 0.7386]], "relaxed_in": "r²SCAN+rVV10", "before_relaxation": {"source": "a calculated one from the Open Quantum Materials Database", "space_group": "P1", "cell": {"a": 5.813, "b": 5.863, "c": 7.016, "alpha": 113.49, "beta": 114.08, "gamma": 90.06}, "sites": [["Zn", "1a", 0, 0, 0], ["Ga", "1a", 0.2716, 0.7676, 0.4982], ["Ga", "1a", 0.5003, 0.535, 0.9969], ["Te", "1a", 0.0984, 0.1522, 0.7242], ["Te", "1a", 0.8687, 0.3889, 0.2737], ["Se", "1a", 0.3958, 0.9043, 0.2561], ["Se", "1a", 0.6331, 0.6283, 0.7388]]}}, "notes_on_the_results": {"notes": ["Through its 2 Te and 2 Se, Zn shares corners with 8 Ga. Through its 2 Te and 2 Se, each Ga shares corners with 4 Zn and 4 Ga (Ga–Se/Te–Ga 105 to 108°).", "The formation energy is relative to hcp Zn, α-Ga, trigonal Te and trigonal Se.", "No moments survive from a start with parallel spins.", "The band gap is direct, at Γ."]}, "run_times": {"relaxation_and_ground_state": ["The learned potential PET-MAD, first guess at the structure, which DFT may not use (7 atoms): 13 s on 4 vCPUs (AMD EPYC).", "r²SCAN+rVV10 single point, 2 runs (7 atoms): 11 s (36 k-points) and 21 s (4×4×4 k-mesh, spin-polarised) on 4 vCPUs (AMD EPYC).", "r²SCAN+rVV10 single point (7 atoms, 240 k-points): 12 s on 16 vCPUs (AMD EPYC).", "r²SCAN+rVV10 relaxation (7 atoms, 4×4×4 k-mesh, 6 steps): 18 s on 16 vCPUs (AMD EPYC).", "r²SCAN+rVV10 single point with band energies (7 atoms, 4×4×4 k-mesh, bands at 196 k-points): 22 s on 16 vCPUs (AMD EPYC).", "r²SCAN+rVV10 single point with band energies, 2 runs (7 atoms, 4×4×4 k-mesh): 14 s (bands at 15 k-points) and 15 s (bands at 14 k-points) on 4 vCPUs (AMD EPYC).", "r²SCAN+rVV10+SOC single point with band energies, 2 runs (7 atoms, 36 k-points): 13 s (bands at 11 k-points) and 19 s (with a search for the band edges over many further k-points) on 16 vCPUs (AMD EPYC).", "Together these used 27 vCPU-minutes."]}}